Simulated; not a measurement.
{"formula": "BaTeO4", "space_group": "Pbcn", "property": "spin–orbit splittings at the band edges", "method": {"name": "r²SCAN with spin–orbit coupling", "program": "dft", "known_error": "In our tests on 11 semiconductors with no atom heavier than tellurium, r²SCAN's split-off energies were typically 5% under the measured ones (in Carrier and Wei, arXiv:cond-mat/0403409), while its gaps are usually too narrow, and its spin splittings have had only one test against measurement (Sakano et al., arXiv:1205.3005)."}, "notes": ["The bands, and so the gap, were made self-consistent with spin–orbit coupling, with no atom moved.", "The crystal has an inversion, which with time reversal keeps every level twofold, so no band's spins are split.", "The remaining notes are on the crystal's structure and ground state.", "The gap in r²SCAN is typically 20 to 30% too narrow, by our tests."], "structure": {"cell": {"a": 5.976, "b": 13.658, "c": 5.066}, "sites": [["Ba", "4c", 0, 0.1638, 0.25], ["Te", "4c", 0, 0.433, 0.25], ["O", "8d", 0.1745, 0.4595, 0.5727], ["O", "8d", 0.2069, 0.3397, 0.1444]], "relaxed_in": "r²SCAN", "starting_structure": "a calculated one from the Alexandria database"}, "values": {"r²SCAN_gap_without_the_coupling_eV": 3.1, "r²SCAN_gap_with_the_coupling_eV": 3.1, "valence_top_at": "Γ", "conduction_bottom_at": "Γ", "valence_spin_splitting_meV": 0, "valence_spin_splitting_coefficient_α_eV_Å": 0, "conduction_spin_splitting_meV": 0, "conduction_spin_splitting_coefficient_α_eV_Å": 0}, "ground_state": {"method": "r²SCAN", "program": "dft", "energy_above_hull_meV_per_atom": 0, "magnetic_order": "none"}, "notes_on_the_results": {"notes": ["Without the coupling, neither edge is a threefold level that lies clear of the other bands, so no split-off energy is given."]}, "run_times": {"this_property": ["r²SCAN+SOC single point with band energies (24 atoms, 24 k-points, with a search for the band edges over many further k-points): 17 s on 16 vCPUs (AMD EPYC)."]}}